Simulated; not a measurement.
{"formula": "ScCoNiAl", "space_group": "F-43m", "property": "relaxed structure and formation energy", "method": {"name": "r²SCAN", "program": "our DFT code", "known_error": "On magnetic metals in our tests, it missed measured formation enthalpies by 0.08 eV per atom and volumes by 2% on average. Its competing phases and elements may have used one too. Put on one zero, their energies agreed within 0.13 meV per atom in nine of ten, but about one magnetic run in fifty ended in another state."}, "notes": ["A learned potential took the relaxation's first steps, and DFT finished it. No distortion of lower symmetry was looked for, except any that an order of spins or orbitals brings, so the crystal may be unstable against one.", "The hull is built from a list of measured and predicted phases of these elements, in the same method. Most of those were relaxed by a learned potential and then loosely by DFT, which in a few left the potential's cell as it was.", "In our tests the cohesive energies of 22 transition metals missed by 0.4 eV per atom on average, and a compound carries its elements' errors in proportion.", "The states at the Fermi level are averaged over about 0.1 eV.", "Our list of phases has no other structure of this formula, so none was compared.", "r²SCAN puts the magnetic metals Cr, Fe and Co too low in energy beside many of their compounds, so one that has been made can seem unstable, most of all where that element is among its competing phases. In our tests, the formation energies of CoSb, Co₂P, Zr₂Co, HfCo₂, FeGe, FeSi and Cr₃Si lay about 0.1 to 0.2 eV per atom above measured ones, but those of Pt's alloys with Cr or Fe (CrPt₃, FePt, FePt₃ and Fe₃Pt) lay about as far below.", "r²SCAN can give a metal moments that are too large, or that the real one lacks, and can choose the wrong order."], "caution": "Some of these results are doubtful; see the notes after them.", "structure": {"cell": {"a": 6.014}, "sites": [["Sc", "4a", 0, 0, 0], ["Co", "4c", 0.25, 0.25, 0.25], ["Ni", "4d", 0.75, 0.75, 0.75], ["Al", "4b", 0.5, 0.5, 0.5]], "relaxed_in": "r²SCAN", "before_relaxation": {"source": "a calculated one from the Open Quantum Materials Database", "space_group": "F-43m", "cell": {"a": 6}, "sites": [["Sc", "4a", 0, 0, 0], ["Co", "4c", 0.25, 0.25, 0.25], ["Ni", "4d", 0.75, 0.75, 0.75], ["Al", "4b", 0.5, 0.5, 0.5]]}}, "values": {"formation_energy_eV_per_atom": -0.548, "energy_above_hull_meV_per_atom": 0, "cohesive_energy_eV_per_atom": 4.8, "band_gap_eV": 0.0, "states_at_fermi_level_per_eV_per_atom": 0.37, "unenhanced_sommerfeld_coefficient_mJ_per_K2_per_mol_of_atoms": 0.87, "density_g_per_cm3": 5.79, "volume_Å3_per_atom": 13.6, "magnetic_order": "antiferromagnetic", "kind_of_order_is_decided_in_this_method": false, "net_moment_μB_per_formula_unit": 0.0, "dimensions_of_bonding": 3, "is_polar": false, "nearest_neighbours_Å": {"Co–Al": 2.6, "Ni–Al": 2.6, "Sc–Co": 2.6}, "neighbours": {"Sc": "4 Co at 2.60 Å, 4 Ni at 2.60 Å and 6 Al at 3.01 Å", "Co": "4 Sc at 2.60 Å, 4 Al at 2.60 Å and 6 Ni at 3.01 Å", "Ni": "4 Al at 2.60 Å, 4 Sc at 2.60 Å and 6 Co at 3.01 Å", "Al": "4 Co at 2.60 Å, 4 Ni at 2.60 Å and 6 Sc at 3.01 Å"}, "lowest_mixture_of_other_formulas": [{"formula": "Sc2Ni3Al", "space_group": "P6_3/mmc", "share_of_atoms": 0.375, "formation_energy_eV_per_atom": -0.597, "structure_is_from": "OQMD"}, {"formula": "CoAl", "space_group": "Pm-3m", "share_of_atoms": 0.25, "formation_energy_eV_per_atom": -0.537, "structure_is_from": "the Materials Project"}, {"formula": "ScCo2", "space_group": "Fd-3m", "share_of_atoms": 0.188, "formation_energy_eV_per_atom": -0.275, "structure_is_from": "the Materials Project"}, {"formula": "ScNiAl", "space_group": "Pnma", "share_of_atoms": 0.188, "formation_energy_eV_per_atom": -0.648, "structure_is_from": "our own calculations"}], "energy_above_that_mixture_meV_per_atom": -17}, "repeats": [{"of": "relaxation and ground state", "report": ["VASP relaxed ScCoNiAl again in r²SCAN, from our DFT code's structure but with its own starting spins, with VASP's own PAW files and energies of the elements. Our DFT code's values are in brackets.", "It has space group F-43m, with a = 6.012 Å (6.014 Å).", "Formation energy: −0.549 eV per atom (−0.548).", "Volume: 13.58 Å³ per atom (13.60).", "Gap: 0.00 eV (0.00).", "Net moment: 0.00 μB per formula unit (0.00).", "Largest site moment: 1.35 μB (1.34).", "Magnetism: antiferromagnetic, with no net moment. Spins are opposed in 2/3 of the Co–Co pairs at 4.25 Å and in none at 6.01 Å. The spins form alternating (100) layers, 3.0 Å apart. The moments within atomic spheres, whose radii are about 0.4 of each atom's shortest bond and so grow with it, are Co ±1.35, Ni ±0.20 μB.", "This is the lowest state found from seven collinear starts. On the structure relaxed from parallel spins, rougher runs with fewer k-points give the states these energies in meV per Co, by the share of Co–Co pairs that are opposed: parallel, 0; this order (2/3 at 4.25 Å and none at 6.01 Å), +2.3; 1/3 at 4.25 Å and 1/3 at 6.01 Å, +63; 2/3 at 4.25 Å and 1/3 at 6.01 Å, +75. With each relaxed and with the full k-points, this state lies 6.4 meV per Co below parallel spins. The list leaves out further states, from +179 up.", "This order strains the crystal by up to 0.3%, which is averaged out in the structure above."], "run_times": {"this_calculation": ["The learned potential PET-OMat, finite-difference Hessian to precondition DFT's relaxation, 3 runs: from 7 s (4 atoms) to 11 s (8 atoms) on 4 vCPUs (AMD EPYC), summing to 27 s."]}}], "notes_on_the_results": {"notes": ["The formation energy is relative to hcp Sc (ferromagnetic in r²SCAN, unlike the real metal; the moments lower it by about 40 meV per atom), ferromagnetic fcc Co (lower in r²SCAN than its usual form), ferromagnetic fcc Ni and fcc Al.", "The relaxed crystal is itself among the listed phases, one from our own calculations.", "The magnetic order is undecided, since the lowest states are too close to rank with confidence."]}, "run_times": {"relaxation_and_ground_state": ["The learned potential PET-OMat, first guess at the structure, which DFT may not use (4 atoms): 12 s on 4 vCPUs (AMD EPYC).", "Our DFT code, r²SCAN single point, 7 runs: from 6 s (4 atoms, 9×9×9 k-mesh, light settings) to 23 s (8 atoms, 512 k-points, spin-polarised, light settings) on 4 vCPUs (AMD EPYC), summing to 97 s.", "Our DFT code, r²SCAN single point, 3 runs (spin-polarised): from 15 s (16 atoms, 256 k-points, light settings) to 25 s (8 atoms, 2,048 k-points) on 16 vCPUs (AMD EPYC), summing to 57 s.", "Our DFT code, r²SCAN relaxation (4 atoms, 9×9×9 k-mesh, spin-polarised, 5 steps): 12 s on 4 vCPUs (AMD EPYC).", "Our DFT code, r²SCAN relaxation, 2 runs (spin-polarised): 15 s (4 atoms, 16×16×16 k-mesh, 4 steps) and 48 s (8 atoms, 2,048 k-points, 6 steps) on 16 vCPUs (AMD EPYC).", "Our DFT code, r²SCAN single point (4 atoms, 9×9×9 k-mesh, spin-polarised, light settings): 9 s on 4 vCPUs (AMD EPYC).", "Our DFT code, r²SCAN single point with band energies (8 atoms, 2,048 k-points, bands at 207 k-points, spin-polarised): 31 s on 16 vCPUs (AMD EPYC).", "Together these used 49 vCPU-minutes."]}}